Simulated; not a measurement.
{"formula": "BiSn5Se6", "space_group": "C2/m", "property": "plasma frequency and Fermi velocity", "method": {"name": "r²SCAN+rVV10", "program": "The DFT code and BoltzTraP2 26.3.1", "known_error": "In our tests on 28 metals, its plasma frequencies missed the measured ones by 13% in the median and were mostly too high, most of all in the magnets Fe and FeSn, at 1.7 and 2.6 times the measured."}, "notes": ["BoltzTraP2 interpolated the bands from 1372 irreducible k-points. The sums over the Fermi surface are at 300 K, without spin–orbit coupling. The plasma frequency is Drude's, unscreened. All electrons are taken to have one mean free path λ, which isn't calculated. Correlations that make electrons heavier are left out."], "values": {"plasma_frequency_eV": 3.43, "rms_fermi_velocity_1e5_m_per_s": 6.91, "resistivity_times_mean_free_path_1e-16_ohm_m2": 30.8, "lowest_plasma_frequency_eV": 2.63, "highest_plasma_frequency_eV": 4.43, "resistivity_times_mean_free_path_along_best_axis_1e-16_ohm_m2": 19.5, "resistivity_times_mean_free_path_along_worst_axis_1e-16_ohm_m2": 48.3}, "structure": {"cell": {"a": 7.133, "b": 12.565, "c": 7.647, "beta": 109.08}, "sites": [["Bi", "2a", 0, 0, 0], ["Sn", "2d", 0, 0.5, 0.5], ["Sn", "4g", 0, 0.333, 0], ["Sn", "4h", 0, 0.1651, 0.5], ["Se", "4i", 0.2464, 0, 0.7453], ["Se", "8j", 0.2477, 0.1659, 0.2487]], "relaxed_in": "r²SCAN+rVV10", "starting_structure": "a calculated one from the Alexandria database"}, "ground_state": {"method": "r²SCAN+rVV10", "program": "dft", "energy_above_hull_meV_per_atom": 83, "magnetic_order": "none"}, "notes_on_the_results": {"notes": ["The plasma frequency is 4.43 eV along c, 2.96 normal to the bc plane and 2.63 along b, with a root mean square of 3.43. On their own k-mesh, these sums have 0.25 states per eV and atom at the Fermi level.", "The resistivity times λ is 19.5 × 10⁻¹⁶ Ω m² along c, 39.2 normal to the bc plane and 48.3 along b, with a harmonic mean of 30.8."]}, "run_times": {"this_property": ["r²SCAN+rVV10 single point with band energies, 7 runs (12 atoms, 180 k-points): from 13 s (bands at 205 k-points) to 1.8 min (bands at 1,372 k-points) on 16 vCPUs, summing to 4.2 min.", "BoltzTraP2, band interpolation and Boltzmann transport, 4 runs (12 atoms, 5 bands): from 4 s (77 irreducible k-points) to 12 s (1,372 irreducible k-points) on 4 vCPUs (AMD EPYC), summing to 27 s.", "Together these used 69 vCPU-minutes."]}}